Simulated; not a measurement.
{"formula": "Li2MnP4O12", "space_group": "Pnma", "property": "altermagnetism and spin splitting", "method": {"name": "r²SCAN+U (U = 1.7 eV on Mn)", "program": "dft", "known_error": "Its classing of a given order agreed with a second analysis for all 137 antiferromagnets in our tests, so it is as sure as the calculated order and structure."}, "notes": ["The remaining notes are on the crystal's structure and ground state.", "In our tests on oxides of divalent Mn or Ni, the gap in r²SCAN with a U was mostly too narrow, by up to 1.8 eV.", "r²SCAN+U can choose the wrong magnetic order, or give one to a crystal that really has none."], "caution": "Some of these results are doubtful; see the notes after them.", "structure": {"cell": {"a": 9.438, "b": 9.31, "c": 10.093}, "sites": [["Li", "8d", 0.0057, 0.1013, 0.1741], ["Mn", "4c", 0.0121, 0.25, 0.8044], ["P", "4c", 0.2272, 0.25, 0.5154], ["P", "4c", 0.3057, 0.25, 0.1059], ["P", "8d", 0.2081, 0.5367, 0.3877], ["O", "4c", 0.1446, 0.25, 0.6394], ["O", "4c", 0.1495, 0.25, 0.1253], ["O", "4c", 0.3855, 0.25, 0.52], ["O", "4c", 0.4012, 0.25, 0.2228], ["O", "8d", 0.1166, 0.5707, 0.2711], ["O", "8d", 0.135, 0.0587, 0.8781], ["O", "8d", 0.1477, 0.6162, 0.5161], ["O", "8d", 0.1722, 0.1241, 0.4217]], "relaxed_in": "r²SCAN+U (U = 1.7 eV on Mn)", "starting_structure": "a measured one from the Crystallography Open Database"}, "values": {"is_altermagnet": false, "largest_spin_moment_within_a_sphere_μB": 4.22, "best_other_order_less_best_altermagnet_meV_per_magnetic_atom": -0.1}, "ground_state": {"method": "r²SCAN+U", "program": "dft", "energy_above_hull_meV_per_atom": 10, "magnetic_order": "antiferromagnetic"}, "notes_on_the_results": {"notes": ["In the calculated order, spins are opposed in all of the Mn–Mn pairs at 4.85 Å and in all at 6.11 Å. The real crystal's pattern can be another.", "It isn't an altermagnet, since an inversion takes one spin's atoms to the other's, which makes the two spins' bands the same at every k-point. Of the orders that were searched, the best altermagnet lies within 0.5 meV per Mn of it, which is too close to rank. That compares the best order of each sort on the structure and k-points of the search's rougher runs, and so leaves out what each gains by relaxing."]}}